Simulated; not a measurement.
{"formula": "Li2SbSe3", "space_group": "C2/m", "property": "electric field gradients and quadrupole couplings", "method": {"name": "r²SCAN", "program": "dft", "known_error": "In our tests on 74 crystals, 83 quadrupole couplings of various elements lay typically 10% from the measured ones, and within 25% four times in five, though small ones can be far off."}, "notes": ["The gradients are for atoms at rest. Vzz is the tensor's principal value of largest size. A coupling is the size of eQVzz/h, for the isotope's tabulated quadrupole moment Q (Stone, IAEA, INDC(NDS)-0833, 2021). A site's number counts its element's sites in the structure's order.", "Spin–orbit coupling is left out, which can move the gradients at and beside Sb. In our tests it moved some heavy elements' by next to nothing, and Bi's in Bi₂Se₃ by over half."], "caution": "Some of these results are doubtful; see the notes after them.", "structure": {"cell": {"a": 6.754, "b": 11.72, "c": 6.865, "beta": 109.16}, "sites": [["Li", "2a", 0, 0, 0], ["Li", "2d", 0, 0.5, 0.5], ["Li", "4g", 0, 0.3137, 0], ["Sb", "4h", 0, 0.1651, 0.5], ["Se", "4i", 0.2446, 0, 0.7578], ["Se", "8j", 0.2482, 0.3326, 0.7461]], "relaxed_in": "r²SCAN", "starting_structure": "a calculated one from the Alexandria database"}, "values": {"sites": {"Li1": {"Vzz_1e21_V_per_m2": -0.11, "asymmetry": 0.02, "isotope": "7Li", "quadrupole_coupling_size_MHz": 0.102, "highest_NQR_line_MHz": 0.051}, "Li2": {"Vzz_1e21_V_per_m2": 0.02}, "Li3": {"Vzz_1e21_V_per_m2": 0.05, "asymmetry": 0.84, "isotope": "7Li", "quadrupole_coupling_size_MHz": 0.049, "highest_NQR_line_MHz": 0.027}, "Sb": {"Vzz_1e21_V_per_m2": 1.02, "asymmetry": 0.22, "Vzz_axis": "at 42° to its shortest bond (to Se)", "isotope": "121Sb", "quadrupole_coupling_size_MHz": 13.4, "highest_NQR_line_MHz": 3.97}, "Se1": {"Vzz_1e21_V_per_m2": -26.3, "asymmetry": 0.32}, "Se2": {"Vzz_1e21_V_per_m2": -25.3, "asymmetry": 0.26}}}, "ground_state": {"method": "r²SCAN", "program": "dft", "energy_above_hull_meV_per_atom": 33, "magnetic_order": "none"}, "notes_on_the_results": {"notes": ["By Löwdin's projections, Sb's p orbital along the axis of Vzz holds 0.81 electrons, and the two across it 0.82 each on average. These counts move charge from anions to cations, so they compare only between sites with like neighbours, and to about 0.03 electron. In our tests an imbalance of under 0.2 electron followed the gradient poorly.", "At Li1, Li2, Li3, Se1 and Se2, a coarser mesh of k-points may change the gradient by up to a quarter, or by 0.04 × 10²¹ V/m² where it is small.", "At Li2 the asymmetry comes out as 0.47, and 7Li's coupling and highest NQR line as 0.024 and 0.012 MHz. Only Vzz is given as a value, and it shows only that the gradient is near zero, since in a metal so small a one may be mostly the k-mesh's noise.", "Where the asymmetry is near 1, Vzz's sign and axis say little."]}, "run_times": {"this_property": ["r²SCAN single point with electric field gradients, 2 runs (12 atoms): 17 s (360 k-points) and 21 s (768 k-points) on 16 vCPUs (Intel Xeon).", "r²SCAN single point (12 atoms, 360 k-points): 21 s on 16 vCPUs (Intel Xeon).", "Together these used 16 vCPU-minutes."]}}